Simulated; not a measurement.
{"formula": "NaFeInF6", "space_group": "P4_2nm", "property": "electric field gradients and quadrupole couplings", "method": {"name": "r²SCAN+U (U = 2.5 eV on Fe)", "program": "dft", "known_error": "In our tests on 74 crystals, none a known magnet or with a U, 83 quadrupole couplings lay typically 10% from the measured ones, but small ones can be far off, and in four salts with nearly degenerate d orbitals Fe's Mössbauer splittings were mostly 1.6 to 3 times too large."}, "notes": ["The gradients are for atoms at rest. Vzz is the tensor's principal value of largest size. A coupling is the size of eQVzz/h, for the isotope's tabulated quadrupole moment Q (Stone, IAEA, INDC(NDS)-0833, 2021). A site's number counts its element's sites in the structure's order.", "Spin–orbit coupling is left out, which can move the gradients at and beside In. In our tests it moved some heavy elements' by next to nothing, and Bi's in Bi₂Se₃ by over half.", "The gradients are those of the magnetic state, whose order, uneven filling of the orbitals or slight distortion can give a site a gradient or an asymmetry that the structure's symmetry forbids. Where it makes a site's atoms differ, the largest is given. An NQR line leaves out the hyperfine field of that order, which would split it.", "The remaining notes are on the crystal's structure and ground state.", "In our tests on five chlorides and bromides, the gap in r²SCAN with a U was up to 1.5 eV too narrow. We have tested no fluoride, whose gap may be several eV too narrow.", "r²SCAN+U can choose the wrong magnetic order, or give one to a crystal that really has none."], "caution": "Some of these results are doubtful; see the notes after them.", "structure": {"cell": {"a": 4.914, "c": 9.995}, "sites": [["Na", "2a", 0, 0, 0], ["Fe", "2a", 0, 0, 0.3334], ["In", "2a", 0, 0, 0.6665], ["F", "4c", 0.1845, 0.1845, 0.5012], ["F", "4c", 0.2027, 0.2027, 0.1758], ["F", "4c", 0.2075, 0.2075, 0.8201]], "relaxed_in": "r²SCAN+U (U = 2.5 eV on Fe)", "starting_structure": "a guess, made by putting other elements into another crystal's structure, and relaxing or resizing it with learned potentials"}, "values": {"sites": {"Na": {"Vzz_1e21_V_per_m2": -0.78, "asymmetry": 0.85, "isotope": "23Na", "quadrupole_coupling_size_MHz": 1.95, "highest_NQR_line_MHz": 1.09}, "Fe": {"Vzz_1e21_V_per_m2": 19.1, "asymmetry": 0.2}, "In": {"Vzz_1e21_V_per_m2": 5.63, "asymmetry": 0.04, "Vzz_axis": "at right angles to c", "isotope": "115In", "quadrupole_coupling_size_MHz": 105, "highest_NQR_line_MHz": 17.5}, "F1": {"Vzz_1e21_V_per_m2": 6.92, "asymmetry": 0.66}, "F2": {"Vzz_1e21_V_per_m2": 9.04, "asymmetry": 0.34}, "F3": {"Vzz_1e21_V_per_m2": 9.26, "asymmetry": 0.45}}}, "ground_state": {"method": "r²SCAN+U", "program": "dft", "energy_above_hull_meV_per_atom": 1, "magnetic_order": "antiferromagnetic", "kind_of_order_is_decided_in_this_method": false}, "notes_on_the_results": {"notes": ["Among the atoms of In, Vzz lies along 2 different directions.", "By Löwdin's projections, In's p orbital along the axis of Vzz holds 0.31 electrons, and the two across it 0.33 each on average. These counts move charge from anions to cations, so they compare only between sites with like neighbours, and to about 0.03 electron. In our tests an imbalance of under 0.2 electron followed the gradient poorly.", "Where the asymmetry is near 1, Vzz's sign and axis say little.", "The remaining notes are on the crystal's structure and ground state.", "The magnetic order is undecided, since the lowest states are too close to rank with confidence.", "The gap depends on the order: in r²SCAN+U and on the same k-points, another state, with a net moment of 4.0 μB per formula unit, has a gap that is 0.12 eV narrower.", "The electrons with a U may settle in several states, and this is the lowest that a search found in this cell."]}, "run_times": {"this_property": ["r²SCAN+U single point with electric field gradients (36 atoms, 96 k-points, spin-polarised): 46 s on 16 vCPUs (AMD EPYC).", "r²SCAN+U single point (36 atoms, 96 k-points, spin-polarised): 2.5 min on 16 vCPUs (Intel Xeon).", "Together these used 53 vCPU-minutes."]}}